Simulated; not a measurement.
{"formula": "TbScO3", "space_group": "Pnma", "property": "relaxed structure and ground state", "method": {"name": "r²SCAN+D4", "program": "our DFT code", "in_general": "The crystal is relaxed with density functional theory in our DFT code, a plane-wave PAW code, using r²SCAN+D4, with spin. That is r²SCAN, a meta-GGA functional, with the D4 correction for dispersion forces. DFT starts from a learned potential's guess (PET-MAD or PET-OMat) where that lies near the starting structure, and from the starting structure too where the guess goes far. A few collinear magnetic orders are tried wherever a moment survives, and the relaxation keeps the starting symmetry unless such an order lowers it. All this is at 0 K, for perfectly ordered crystals, without zero-point energy, spin–orbit coupling or a Hubbard U. D4 adds an attraction between pairs of atoms, whose strength goes by their elements, their numbers of neighbours and their estimated charges, and a term for triples. For many elements the pairs' strength can change abruptly with the number of neighbours, which put steps of up to 40 meV per atom in the energies of their measured crystals as we scaled the cells. Such steps turned up with Be, Na, Mg, K, Ca, Cr, Mn, Fe, Co, Ni, Rb, Sr, Tc, Ru, Pd, In, Sn, Cs, Ba, Eu, Re, Os, Tl and Pb, though seldom with some of them. Smaller ones, of up to about 7 meV per atom, also turned up with some of the other elements, most often Mo and W.", "caveats": ["Holding 4f in the core leaves false steps in formation energy. Beyond La's own error against measurement, our sesquioxides in plain r²SCAN are bound too weakly by 0.4 eV for each Pr, 0.25 for Nd and 0.1 for Sm, and too strongly by up to 0.1 for Tb to Er and 0.2 for Tm.", "The steps are smaller in alloys. The energy above competing phases mostly cancels these steps. A frozen 4f shell overstates the lanthanides' contraction. In our r²SCAN tests against measured cells, insulators' volumes were typically 2% too large with Pr or Nd and 1 to 2% too small with Dy to Tm, against 0.5% too large with Y, La or Lu.", "Tb's filled 4f level can really lie above the anions' bands, and narrow the gap greatly. Tb₂O₃'s measured optical gap is 3.8 eV (quoted by Gillen et al., arXiv:1208.0503), while in our test HSE06 gave 5.1 with that shell frozen.", "Our PAW files hold the 4f electrons of Tb in the core, as those of a trivalent ion, so its 4f moments and levels are left out unless a method treats that shell by name."]}, "notes": ["Tb is calculated as trivalent, with its 4f electrons held in the core, so their moment and levels are left out. Its PAW file is pslibrary's, regenerated by Quantum ESPRESSO 7.5's atomic code with an added f projector that was set by agreement with VASP.", "Holding 4f in the core leaves false steps in formation energy. Beyond La's own error against measurement, our sesquioxides in plain r²SCAN are bound too weakly by 0.4 eV for each Pr, 0.25 for Nd and 0.1 for Sm, and too strongly by up to 0.1 for Tb to Er and 0.2 for Tm. Gd's and Lu's, with 4f in the valence, are 0.15 and 0.2 too weak on that scale. The steps are smaller in alloys. The energy above competing phases mostly cancels these steps. A frozen 4f shell overstates the lanthanides' contraction. In our r²SCAN tests against measured cells, insulators' volumes were typically 2% too large with Pr or Nd and 1 to 2% too small with Dy to Tm, against 0.5% too large with Y, La or Lu. Tb's filled 4f level can really lie above the anions' bands, and narrow the gap greatly. Tb₂O₃'s measured optical gap is 3.8 eV (quoted by Gillen et al., arXiv:1208.0503), while in our test HSE06 gave 5.1 with that shell frozen."], "structure": {"cell": {"a": 5.714, "b": 7.892, "c": 5.422}, "sites": [["Tb", "4c", 0.0632, 0.25, 0.4803], ["Sc", "4a", 0, 0, 0], ["O", "4c", 0.4465, 0.25, 0.6268], ["O", "8d", 0.1944, 0.5662, 0.6916]], "relaxed_in": "r²SCAN+D4", "starting_structure": "a measured one from the Crystallography Open Database", "before_relaxation": {"space_group": "Pnma", "cell": {"a": 5.729, "b": 7.917, "c": 5.465}, "sites": [["Tb", "4c", 0.0595, 0.25, 0.4836], ["Sc", "4a", 0, 0, 0], ["O", "4c", 0.4449, 0.25, 0.6202], ["O", "8d", 0.2007, 0.5564, 0.6918]]}}, "values": {"volume_Å3_per_atom": 12.23, "density_g_per_cm3": 6.84, "band_gap_eV": 5.09, "least_direct_gap_eV": 5.09, "magnetic_order_without_4f_moments": "none"}, "measured": ["Measured at an unlisted temperature: a = 5.729 Å, b = 7.917 Å and c = 5.465 Å (Liferovich and Mitchell, Journal of Solid State Chemistry 177, 2188, 2004; COD 1534045). The relaxed volume is 1.4% smaller. In the measured cell, the relaxed fractional coordinates put every atom within 0.09 Å of its measured place."], "notes_on_the_results": {"notes": ["Relaxed TbScO₃: space group Pnma, 20 atoms in the primitive cell, 12.23 Å³ per atom, 6.84 g/cm³", "Neighbours: Tb has 8 O at 2.23 to 2.85 Å [1 more O at 3.36 Å]. Sc has 6 O (2 at 2.07, 2 at 2.10 and 2 at 2.11 Å) [ScO₆ octahedron]. O1 has 2 Sc at 2.11 Å and 2 Tb at 2.23 and 2.33 Å. O2 has 2 Sc at 2.07 and 2.10 Å and 3 Tb (1 at 2.27, 1 at 2.54 and 1 at 2.85 Å). The shortest Tb–Sc distance is 3.18 Å, Tb–Tb 3.79 Å and Sc–Sc 3.94 Å.", "Formation energy: −3.930 eV per atom, from hcp Tb (space group P6_3/mmc; taken without spin, though weak 5d moments would lower it by about 20 meV per atom), hcp Sc (space group P6_3/mmc, ferromagnetic in r²SCAN+D4, unlike the real metal; the moments lower it by about 40 meV per atom) and O₂ molecules.", "Magnetism: no moments survive from a start with parallel spins. Tb's 4f moment is left out, since its 4f electrons are held in the core.", "Band gap (r²SCAN+D4): 5.09 eV, direct, at Γ."]}, "run_times": {"this_calculation": ["Our DFT code, r²SCAN+D4 single point, 2 runs (20 atoms): 11 s (36 k-points, spin-polarised) and 15 s (180 k-points) on 4 vCPUs (AMD EPYC).", "Our DFT code, r²SCAN+D4 relaxation (20 atoms, 36 k-points, 5 steps): 13 s on 4 vCPUs (AMD EPYC).", "Our DFT code, r²SCAN+D4 single point with band energies (20 atoms, 36 k-points, bands at 70 k-points): 6 s on 16 vCPUs (AMD EPYC).", "Our DFT code, r²SCAN+D4 single point with band energies (20 atoms, 36 k-points, bands at 4 k-points): 7 s on 4 vCPUs (AMD EPYC).", "Together these used 4.7 vCPU-minutes."]}}